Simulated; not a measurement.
{"material": "amorphous Si₀.₆Ti₀.₄O₂ on 4H-SiC", "family": "amorphous insulators on GaN and silicon carbide", "design": {"channel": "4H-SiC", "host": "Si", "guest": "Ti", "share": 0.4, "nitrogen": 0}, "what": "one periodic stack of amorphous Si₀.₆Ti₀.₄O₂ and 4H-SiC(0001), with two interfaces", "formula": "Ti14C120H24O82Si141", "method": "Quenched from the melt with the learned potential PET-MAD, and partly relaxed in r²SCAN with the channel's inner planes held. The barriers use this stack's line-up, HSE06 edges for the channel, and dielectric-dependent PBE0 edges for the vibrating glass. The channel is two mirrored halves, whose backs are capped with hydrogen and face each other across a gap.", "check_against_measurements": {"summary": "Barriers for holes were compared with 18 photoemission values from three groups, mostly of simple oxides on GaN. A change of insulator within one group's values was 0.63 eV off, against 1.03 eV for predicting no change, but among the metal oxides alone it was hardly better than predicting no change. Barriers for electrons failed the same check (1.6 eV off, no better than no change), and oxynitrides, the interface's own dipole and the other properties are unchecked.", "properties": {"barrier for holes": {"bar": "missed, with an error in a change of 0.63 eV, where 0.5 was allowed and predicting no change gives 1.03", "least_change_taken_as_resolved": "0.65 eV"}}, "failed": {"barrier for electrons": "an error in a change of 1.63 eV, against a bar of 0.50 and 1.60 for predicting no change"}}, "known_limit": "Against 12 measured cases on GaN and SiC, ten of this method's conduction edges were within about 0.8 eV, as often high as low. MgO's was about 3 eV too low, and that of an oxide of Al and Ti 1.5 eV too high. So a change in the barrier for electrons between insulators was no better than predicting none.", "caveats": ["By our own rule, a cell is partly crystallised if its cations' strongest Bragg peak is over half a perfect crystal's. Glassy ones have 0.15 to 0.4 of it, and some lie between.", "The hybrid's gaps of these glasses can miss those of real films by about 2 eV either way. Silica's is 9.9 eV against a measured 8.9 (Afanas'ev and Stesmans, 2000), and MgO's barriers on GaN are 2.3 eV for holes and 0.1 for electrons, against a measured 1.2 and 2.8 (Supardan and colleagues, 2019)."], "against_photoemission": "This very pair wasn't compared. In the check's SiO₂ on 4H-SiC, the insulator's conduction edge over the channel's valence edge is 0.13 eV above one group's measured value, and the barrier for holes is 0.88 eV above one group's measured value. This design may miss by another amount.", "quench_ps": 13.8, "partly_crystallised": false, "strongest_bragg_peak_of_the_cations": 0.267, "barriers_ev": {"electrons": 0.898, "holes": 3.029}, "r2scan_gap_at_one_k_point_ev": 0.811, "largest_force_left_ev_angstrom": 0.109, "structure_from_learned_potential": {"lattice_angstrom": [[9.228, 5.328, 0.0], [-9.228, 5.328, 0.0], [0.0, 0.0, 47.026]], "sites_fractional": [["Si", 0.9977, 0.5102, 0.584], ["Si", 0.1655, 0.8327, 0.5845], ["Si", 0.9932, 0.0014, 0.5825], ["Si", 0.1649, 0.3379, 0.5818], ["Si", 0.3253, 0.6692, 0.5846], ["Si", 0.327, 0.172, 0.5851], ["Si", 0.4986, 0.5065, 0.5815], ["Si", 0.6659, 0.8343, 0.582], ["Si", 0.5078, 0.0037, 0.5853], ["Si", 0.6642, 0.3384, 0.5834], ["Si", 0.83, 0.6697, 0.5827], ["Si", 0.8319, 0.1772, 0.5822], ["C", 0.1634, 0.669, 0.5688], ["C", 0.3355, 0.005, 0.573], ["C", 0.1622, 0.1679, 0.5693], ["C", 0.331, 0.5053, 0.5694], ["C", 0.4965, 0.8337, 0.5706], ["C", 0.4957, 0.3353, 0.5704], ["C", 0.6665, 0.6697, 0.5679], ["C", 0.8299, 0.0062, 0.5693], ["C", 0.6639, 0.1716, 0.5693], ["C", 0.8308, 0.5031, 0.5695], ["C", 0.9993, 0.8364, 0.5702], ["C", 0.9994, 0.342, 0.5701], ["Si", 0.1659, 0.6667, 0.5293], ["Si", 0.3341, 0.0011, 0.5308], ["Si", 0.1661, 0.1665, 0.5293], ["Si", 0.3329, 0.5016, 0.5293], ["Si", 0.4987, 0.8331, 0.5299], ["Si", 0.4991, 0.3331, 0.5297], ["Si", 0.6668, 0.6671, 0.5287], ["Si", 0.8327, 0.0012, 0.5292], ["Si", 0.6656, 0.1672, 0.5294], ["Si", 0.8332, 0.5005, 0.5294], ["Si", 0.0001, 0.8336, 0.5297], ["Si", 1.0, 0.3354, 0.5295], ["C", 0.1667, 0.5, 0.5159], ["C", 0.3333, 0.8333, 0.5159], ["C", 0.1667, 1.0, 0.5159], ["C", 0.3333, 0.3333, 0.5159], ["C", 0.5, 0.6667, 0.5159], ["C", 0.5, 0.1667, 0.5159], ["C", 0.6667, 0.5, 0.5159], ["C", 0.8333, 0.8333, 0.5159], ["C", 0.6667, 1.0, 0.5159], ["C", 0.8333, 0.3333, 0.5159], ["C", 0.0, 0.6667, 0.5159], ["C", 0.0, 0.1667, 0.5159], ["Si", 0.1667, 0.5, 0.4757], ["Si", 0.3333, 0.8333, 0.4757], ["Si", 0.1667, 1.0, 0.4757], ["Si", 0.3333, 0.3333, 0.4757], ["Si", 0.5, 0.6667, 0.4757], ["Si", 0.5, 0.1667, 0.4757], ["Si", 0.6667, 0.5, 0.4757], ["Si", 0.8333, 0.8333, 0.4757], ["Si", 0.6667, 1.0, 0.4757], ["Si", 0.8333, 0.3333, 0.4757], ["Si", 0.0, 0.6667, 0.4757], ["Si", 0.0, 0.1667, 0.4757], ["C", 0.1667, 0.6667, 0.4623], ["C", 0.3333, 0.0, 0.4623], ["C", 0.1667, 0.1667, 0.4623], ["C", 0.3333, 0.5, 0.4623], ["C", 0.5, 0.8333, 0.4623], ["C", 0.5, 0.3333, 0.4623], ["C", 0.6667, 0.6667, 0.4623], ["C", 0.8333, 0.0, 0.4623], ["C", 0.6667, 0.1667, 0.4623], ["C", 0.8333, 0.5, 0.4623], ["C", 0.0, 0.8333, 0.4623], ["C", 0.0, 0.3333, 0.4623], ["Si", 0.1667, 0.6667, 0.4221], ["Si", 0.3333, 0.0, 0.4221], ["Si", 0.1667, 0.1667, 0.4221], ["Si", 0.3333, 0.5, 0.4221], ["Si", 0.5, 0.8333, 0.4221], ["Si", 0.5, 0.3333, 0.4221], ["Si", 0.6667, 0.6667, 0.4221], ["Si", 0.8333, 0.0, 0.4221], ["Si", 0.6667, 0.1667, 0.4221], ["Si", 0.8333, 0.5, 0.4221], ["Si", 0.0, 0.8333, 0.4221], ["Si", 0.0, 0.3333, 0.4221], ["C", 1.0, 0.5, 0.4089], ["C", 0.1667, 0.8333, 0.4089], ["C", 0.0, 0.0, 0.4089], ["C", 0.1667, 0.3333, 0.4089], ["C", 0.3333, 0.6667, 0.4089], ["C", 0.3333, 0.1667, 0.4089], ["C", 0.5, 0.5, 0.4089], ["C", 0.6667, 0.8333, 0.4089], ["C", 0.5, 1.0, 0.4089], ["C", 0.6667, 0.3333, 0.4089], ["C", 0.8333, 0.6667, 0.4089], ["C", 0.8333, 0.1667, 0.4089], ["Si", 1.0, 0.5, 0.3686], ["Si", 0.1667, 0.8333, 0.3686], ["Si", 0.0, 0.0, 0.3686], ["Si", 0.1667, 0.3333, 0.3686], ["Si", 0.3333, 0.6667, 0.3686], ["Si", 0.3333, 0.1667, 0.3686], ["Si", 0.5, 0.5, 0.3686], ["Si", 0.6667, 0.8333, 0.3686], ["Si", 0.5, 1.0, 0.3686], ["Si", 0.6667, 0.3333, 0.3686], ["Si", 0.8333, 0.6667, 0.3686], ["Si", 0.8333, 0.1667, 0.3686], ["C", 0.1667, 0.6667, 0.3552], ["C", 0.3333, 0.0, 0.3552], ["C", 0.1667, 0.1667, 0.3552], ["C", 0.3333, 0.5, 0.3552], ["C", 0.5, 0.8333, 0.3552], ["C", 0.5, 0.3333, 0.3552], ["C", 0.6667, 0.6667, 0.3552], ["C", 0.8333, 0.0, 0.3552], ["C", 0.6667, 0.1667, 0.3552], ["C", 0.8333, 0.5, 0.3552], ["C", 0.0, 0.8333, 0.3552], ["C", 0.0, 0.3333, 0.3552], ["H", 0.1667, 0.6667, 0.3324], ["H", 0.3333, 0.0, 0.3324], ["H", 0.1667, 0.1667, 0.3324], ["H", 0.3333, 0.5, 0.3324], ["H", 0.5, 0.8333, 0.3324], ["H", 0.5, 0.3333, 0.3324], ["H", 0.6667, 0.6667, 0.3324], ["H", 0.8333, 0.0, 0.3324], ["H", 0.6667, 0.1667, 0.3324], ["H", 0.8333, 0.5, 0.3324], ["H", 0.0, 0.8333, 0.3324], ["H", 0.0, 0.3333, 0.3324], ["Si", 0.0084, 0.5073, 0.9987], ["Si", 0.1664, 0.8319, 0.0033], ["Si", 0.0034, 0.9999, 0.0011], ["Si", 0.1751, 0.3383, 0.9972], ["Si", 0.3334, 0.6707, 0.0015], ["Si", 0.3381, 0.1683, 0.0016], ["Si", 0.5028, 0.4993, 0.0023], ["Si", 0.6656, 0.8282, 0.0017], ["Si", 0.5067, 0.0029, 0.9992], ["Si", 0.6675, 0.3357, 0.0007], ["Si", 0.838, 0.6693, 0.0016], ["Si", 0.8307, 0.1651, 0.9975], ["C", 0.168, 0.6679, 0.0155], ["C", 0.3366, 0.9994, 0.0129], ["C", 0.1694, 0.1695, 0.0126], ["C", 0.3362, 0.5033, 0.0133], ["C", 0.5023, 0.8357, 0.0139], ["C", 0.5023, 0.3335, 0.0156], ["C", 0.6699, 0.6649, 0.0147], ["C", 0.8346, 0.0005, 0.0123], ["C", 0.6697, 0.1696, 0.0132], ["C", 0.8375, 0.5009, 0.0126], ["C", 0.0023, 0.8353, 0.0156], ["C", 0.0027, 0.3338, 0.0101], ["Si", 0.1665, 0.6665, 0.0545], ["Si", 0.3345, 0.0, 0.0536], ["Si", 0.1671, 0.1678, 0.0532], ["Si", 0.3332, 0.5002, 0.0535], ["Si", 0.5002, 0.834, 0.0538], ["Si", 0.5005, 0.3333, 0.0546], ["Si", 0.6672, 0.6662, 0.0543], ["Si", 0.8336, 0.0006, 0.0532], ["Si", 0.6674, 0.1672, 0.0533], ["Si", 0.8342, 0.4999, 0.0533], ["Si", 0.0002, 0.8336, 0.0547], ["Si", 0.0004, 0.3332, 0.0521], ["C", 0.1667, 0.5, 0.0668], ["C", 0.3333, 0.8333, 0.0668], ["C", 0.1667, 1.0, 0.0668], ["C", 0.3333, 0.3333, 0.0668], ["C", 0.5, 0.6667, 0.0668], ["C", 0.5, 0.1667, 0.0668], ["C", 0.6667, 0.5, 0.0668], ["C", 0.8333, 0.8333, 0.0668], ["C", 0.6667, 1.0, 0.0668], ["C", 0.8333, 0.3333, 0.0668], ["C", 0.0, 0.6667, 0.0668], ["C", 0.0, 0.1667, 0.0668], ["Si", 0.1667, 0.5, 0.1071], ["Si", 0.3333, 0.8333, 0.1071], ["Si", 0.1667, 1.0, 0.1071], ["Si", 0.3333, 0.3333, 0.1071], ["Si", 0.5, 0.6667, 0.1071], ["Si", 0.5, 0.1667, 0.1071], ["Si", 0.6667, 0.5, 0.1071], ["Si", 0.8333, 0.8333, 0.1071], ["Si", 0.6667, 1.0, 0.1071], ["Si", 0.8333, 0.3333, 0.1071], ["Si", 0.0, 0.6667, 0.1071], ["Si", 0.0, 0.1667, 0.1071], ["C", 0.1667, 0.6667, 0.1205], ["C", 0.3333, 0.0, 0.1205], ["C", 0.1667, 0.1667, 0.1205], ["C", 0.3333, 0.5, 0.1205], ["C", 0.5, 0.8333, 0.1205], ["C", 0.5, 0.3333, 0.1205], ["C", 0.6667, 0.6667, 0.1205], ["C", 0.8333, 0.0, 0.1205], ["C", 0.6667, 0.1667, 0.1205], ["C", 0.8333, 0.5, 0.1205], ["C", 0.0, 0.8333, 0.1205], ["C", 0.0, 0.3333, 0.1205], ["Si", 0.1667, 0.6667, 0.1606], ["Si", 0.3333, 0.0, 0.1606], ["Si", 0.1667, 0.1667, 0.1606], ["Si", 0.3333, 0.5, 0.1606], ["Si", 0.5, 0.8333, 0.1606], ["Si", 0.5, 0.3333, 0.1606], ["Si", 0.6667, 0.6667, 0.1606], ["Si", 0.8333, 0.0, 0.1606], ["Si", 0.6667, 0.1667, 0.1606], ["Si", 0.8333, 0.5, 0.1606], ["Si", 0.0, 0.8333, 0.1606], ["Si", 0.0, 0.3333, 0.1606], ["C", 1.0, 0.5, 0.1739], ["C", 0.1667, 0.8333, 0.1739], ["C", 0.0, 0.0, 0.1739], ["C", 0.1667, 0.3333, 0.1739], ["C", 0.3333, 0.6667, 0.1739], ["C", 0.3333, 0.1667, 0.1739], ["C", 0.5, 0.5, 0.1739], ["C", 0.6667, 0.8333, 0.1739], ["C", 0.5, 1.0, 0.1739], ["C", 0.6667, 0.3333, 0.1739], ["C", 0.8333, 0.6667, 0.1739], ["C", 0.8333, 0.1667, 0.1739], ["Si", 1.0, 0.5, 0.2142], ["Si", 0.1667, 0.8333, 0.2142], ["Si", 0.0, 0.0, 0.2142], ["Si", 0.1667, 0.3333, 0.2142], ["Si", 0.3333, 0.6667, 0.2142], ["Si", 0.3333, 0.1667, 0.2142], ["Si", 0.5, 0.5, 0.2142], ["Si", 0.6667, 0.8333, 0.2142], ["Si", 0.5, 1.0, 0.2142], ["Si", 0.6667, 0.3333, 0.2142], ["Si", 0.8333, 0.6667, 0.2142], ["Si", 0.8333, 0.1667, 0.2142], ["C", 0.1667, 0.6667, 0.2276], ["C", 0.3333, 0.0, 0.2276], ["C", 0.1667, 0.1667, 0.2276], ["C", 0.3333, 0.5, 0.2276], ["C", 0.5, 0.8333, 0.2276], ["C", 0.5, 0.3333, 0.2276], ["C", 0.6667, 0.6667, 0.2276], ["C", 0.8333, 0.0, 0.2276], ["C", 0.6667, 0.1667, 0.2276], ["C", 0.8333, 0.5, 0.2276], ["C", 0.0, 0.8333, 0.2276], ["C", 0.0, 0.3333, 0.2276], ["H", 0.1667, 0.6667, 0.2503], ["H", 0.3333, 0.0, 0.2503], ["H", 0.1667, 0.1667, 0.2503], ["H", 0.3333, 0.5, 0.2503], ["H", 0.5, 0.8333, 0.2503], ["H", 0.5, 0.3333, 0.2503], ["H", 0.6667, 0.6667, 0.2503], ["H", 0.8333, 0.0, 0.2503], ["H", 0.6667, 0.1667, 0.2503], ["H", 0.8333, 0.5, 0.2503], ["H", 0.0, 0.8333, 0.2503], ["H", 0.0, 0.3333, 0.2503], ["Ti", 0.5949, 0.2734, 0.7622], ["O", 0.778, 0.3742, 0.7397], ["O", 0.4454, 0.3431, 0.9225], ["O", 0.2965, 0.6662, 0.6191], ["Si", 0.1108, 0.4787, 0.6931], ["Ti", 0.1424, 0.7884, 0.7035], ["O", 0.0524, 0.026, 0.8808], ["O", 0.5267, 0.0133, 0.9648], ["Ti", 0.9006, 0.3778, 0.7654], ["O", 0.1681, 0.3375, 0.6162], ["O", 0.3062, 0.8347, 0.9283], ["O", 0.1001, 0.2697, 0.842], ["O", 0.9634, 0.3148, 0.6993], ["O", 0.9104, 0.8888, 0.6695], ["Si", 0.0376, 0.8706, 0.8863], ["O", 0.5375, 0.2176, 0.7207], ["O", 0.14, 0.5314, 0.6608], ["O", 0.4326, 0.0262, 0.8367], ["O", 0.9769, 0.9947, 0.6169], ["Si", 0.659, 0.0708, 0.941], ["O", 0.7322, 0.693, 0.9196], ["O", 0.0402, 0.5447, 0.965], ["O", 0.9924, 0.8136, 0.7148], ["O", 0.5558, 0.402, 0.781], ["O", 0.3518, 0.2082, 0.7545], ["O", 0.275, 0.3029, 0.7998], ["O", 0.7396, 0.1184, 0.7186], ["Si", 0.6983, 0.0924, 0.639], ["O", 0.0936, 0.1613, 0.6584], ["Si", 0.7426, 0.616, 0.8896], ["Ti", 0.4931, 0.6614, 0.8544], ["O", 0.9041, 0.2456, 0.8862], ["O", 0.2944, 0.7094, 0.7707], ["O", 0.6462, 0.7949, 0.9682], ["Ti", 0.3196, 0.843, 0.8413], ["O", 0.2834, 0.9742, 0.7178], ["O", 0.8264, 0.1981, 0.6166], ["Si", 0.2435, 0.755, 0.8982], ["O", 0.6864, 0.0222, 0.8154], ["O", 0.4221, 0.6056, 0.9226], ["O", 0.6883, 0.5555, 0.6619], ["O", 0.1864, 0.3247, 0.9011], ["O", 0.8619, 0.6924, 0.967], ["O", 0.232, 0.4405, 0.705], ["Si", 0.9109, 0.1757, 0.722], ["Si", 0.5718, 0.6891, 0.7003], ["O", 0.0346, 0.8432, 0.9207], ["O", 0.1547, 0.7631, 0.6669], ["Si", 0.3458, 0.3941, 0.6933], ["O", 0.1695, 0.7369, 0.8176], ["O", 0.3526, 0.746, 0.8751], ["O", 0.5947, 0.5982, 0.875], ["O", 0.6736, 0.3501, 0.6184], ["O", 0.6819, 0.2437, 0.8528], ["O", 0.3574, 0.4953, 0.8408], ["Si", 0.1591, 0.6655, 0.6374], ["O", 0.0115, 0.9778, 0.9665], ["Ti", 0.6179, 0.1471, 0.8169], ["Ti", 0.6363, 0.662, 0.6382], ["Ti", 0.3151, 0.4118, 0.9288], ["O", 0.0108, 0.5639, 0.7765], ["Ti", 0.6066, 0.7505, 0.9313], ["O", 0.3145, 0.6808, 0.9675], ["O", 0.3844, 0.4937, 0.761], ["O", 0.3468, 0.3866, 0.6594], ["O", 0.6578, 0.1832, 0.9181], ["O", 0.8235, 0.4269, 0.6767], ["O", 0.7571, 0.4726, 0.8935], ["O", 0.6551, 0.767, 0.8321], ["O", 0.8139, 0.6603, 0.6175], ["Ti", 0.0447, 0.2026, 0.8774], ["Si", 0.2205, 0.3864, 0.8206], ["O", 0.65, 0.9356, 0.9229], ["Ti", 0.433, 0.6815, 0.7554], ["Si", 0.8975, 0.8843, 0.704], ["Si", 0.9399, 0.0222, 0.6487], ["O", 0.4758, 0.7396, 0.7196], ["O", 0.3028, 0.2313, 0.703], ["Si", 0.6031, 0.8497, 0.8099], ["O", 0.6758, 0.8238, 0.6161], ["O", 0.6473, 0.1525, 0.6658], ["Si", 0.3596, 0.1457, 0.722], ["O", 0.7953, 0.0328, 0.6551], ["O", 0.5502, 0.0075, 0.6195], ["O", 0.3636, 0.1849, 0.9673], ["O", 0.5024, 0.4774, 0.9677], ["O", 0.9506, 0.0488, 0.7168], ["O", 0.7555, 0.3046, 0.7923], ["O", 0.8895, 0.7395, 0.8738], ["Ti", 0.7923, 0.4948, 0.6431], ["O", 0.3069, 0.1883, 0.6199], ["O", 0.1262, 0.6048, 0.915], ["Ti", 0.7204, 0.259, 0.6978], ["Si", 0.3884, 0.3542, 0.7733], ["O", 0.5013, 0.5146, 0.7062], ["Si", 0.2317, 0.2661, 0.638], ["Ti", 0.7584, 0.2972, 0.8868], ["O", 0.1652, 0.8089, 0.6183], ["Si", 0.4997, 0.3315, 0.9535], ["O", 0.9664, 0.255, 0.7532], ["O", 0.8033, 0.146, 0.9629], ["O", 0.9965, 0.5385, 0.6197], ["O", 0.5016, 0.5212, 0.6159], ["O", 0.4401, 0.7797, 0.8251], ["O", 0.5077, 0.1138, 0.7841], ["Si", 0.0025, 0.8324, 0.9534], ["O", 0.1419, 0.8151, 0.9674], ["O", 0.7324, 0.7773, 0.7139], ["O", 0.1142, 0.6054, 0.7138], ["O", 0.176, 0.8388, 0.8776], ["Si", 0.1616, 0.6272, 0.7927], ["O", 0.1604, 0.4835, 0.8062], ["O", 0.5904, 0.8, 0.7776], ["Si", 0.1864, 0.6812, 0.9475], ["O", 0.5603, 0.7185, 0.6675], ["O", 0.6473, 0.3395, 0.9657], ["O", 0.2034, 0.3525, 0.9628]]}, "structure_after_r2scan": {"lattice_angstrom": [[9.228, 5.328, 0.0], [-9.228, 5.328, 0.0], [0.0, 0.0, 47.026]], "sites_fractional": [["Si", 0.9982, 0.5062, 0.5831], ["Si", 0.1658, 0.8294, 0.5842], ["Si", 0.9939, 0.9985, 0.5818], ["Si", 0.1662, 0.3342, 0.5816], ["Si", 0.3261, 0.6657, 0.5836], ["Si", 0.3271, 0.1675, 0.5841], ["Si", 0.4987, 0.5035, 0.5811], ["Si", 0.6657, 0.8308, 0.5817], ["Si", 0.5081, 0.0005, 0.5846], ["Si", 0.6648, 0.3352, 0.5828], ["Si", 0.8303, 0.6665, 0.5821], ["Si", 0.8323, 0.1732, 0.5818], ["C", 0.1639, 0.6664, 0.5684], ["C", 0.3356, 0.0015, 0.5728], ["C", 0.1625, 0.1649, 0.5689], ["C", 0.3312, 0.5021, 0.5691], ["C", 0.4969, 0.831, 0.5702], ["C", 0.4962, 0.3327, 0.5702], ["C", 0.6665, 0.6668, 0.5677], ["C", 0.8299, 0.0029, 0.5691], ["C", 0.6646, 0.169, 0.569], ["C", 0.8313, 0.5003, 0.5691], ["C", 0.9999, 0.8337, 0.5701], ["C", 0.0005, 0.3385, 0.5701], ["Si", 0.166, 0.6662, 0.5291], ["Si", 0.3341, 0.0003, 0.5306], ["Si", 0.166, 0.166, 0.5292], ["Si", 0.3329, 0.5009, 0.5292], ["Si", 0.4989, 0.8326, 0.5298], ["Si", 0.4992, 0.3327, 0.5296], ["Si", 0.6668, 0.6666, 0.5286], ["Si", 0.8325, 0.0005, 0.5291], ["Si", 0.6657, 0.1668, 0.5293], ["Si", 0.8332, 0.5, 0.5292], ["Si", 0.0002, 0.833, 0.5296], ["Si", 0.0002, 0.3348, 0.5295], ["C", 0.1667, 0.5, 0.5159], ["C", 0.3333, 0.8333, 0.5159], ["C", 0.1667, 1.0, 0.5159], ["C", 0.3333, 0.3333, 0.5159], ["C", 0.5, 0.6667, 0.5159], ["C", 0.5, 0.1667, 0.5159], ["C", 0.6667, 0.5, 0.5159], ["C", 0.8333, 0.8333, 0.5159], ["C", 0.6667, 1.0, 0.5159], ["C", 0.8333, 0.3333, 0.5159], ["C", 0.0, 0.6667, 0.5159], ["C", 0.0, 0.1667, 0.5159], ["Si", 0.1667, 0.5, 0.4757], ["Si", 0.3333, 0.8333, 0.4757], ["Si", 0.1667, 1.0, 0.4757], ["Si", 0.3333, 0.3333, 0.4757], ["Si", 0.5, 0.6667, 0.4757], ["Si", 0.5, 0.1667, 0.4757], ["Si", 0.6667, 0.5, 0.4757], ["Si", 0.8333, 0.8333, 0.4757], ["Si", 0.6667, 1.0, 0.4757], ["Si", 0.8333, 0.3333, 0.4757], ["Si", 0.0, 0.6667, 0.4757], ["Si", 0.0, 0.1667, 0.4757], ["C", 0.1667, 0.6667, 0.4623], ["C", 0.3333, 0.0, 0.4623], ["C", 0.1667, 0.1667, 0.4623], ["C", 0.3333, 0.5, 0.4623], ["C", 0.5, 0.8333, 0.4623], ["C", 0.5, 0.3333, 0.4623], ["C", 0.6667, 0.6667, 0.4623], ["C", 0.8333, 0.0, 0.4623], ["C", 0.6667, 0.1667, 0.4623], ["C", 0.8333, 0.5, 0.4623], ["C", 0.0, 0.8333, 0.4623], ["C", 0.0, 0.3333, 0.4623], ["Si", 0.1667, 0.6667, 0.4221], ["Si", 0.3333, 0.0, 0.4221], ["Si", 0.1667, 0.1667, 0.4221], ["Si", 0.3333, 0.5, 0.4221], ["Si", 0.5, 0.8333, 0.4221], ["Si", 0.5, 0.3333, 0.4221], ["Si", 0.6667, 0.6667, 0.4221], ["Si", 0.8333, 0.0, 0.4221], ["Si", 0.6667, 0.1667, 0.4221], ["Si", 0.8333, 0.5, 0.4221], ["Si", 0.0, 0.8333, 0.4221], ["Si", 0.0, 0.3333, 0.4221], ["C", 1.0, 0.5, 0.4089], ["C", 0.1667, 0.8333, 0.4089], ["C", 0.0, 0.0, 0.4089], ["C", 0.1667, 0.3333, 0.4089], ["C", 0.3333, 0.6667, 0.4089], ["C", 0.3333, 0.1667, 0.4089], ["C", 0.5, 0.5, 0.4089], ["C", 0.6667, 0.8333, 0.4089], ["C", 0.5, 1.0, 0.4089], ["C", 0.6667, 0.3333, 0.4089], ["C", 0.8333, 0.6667, 0.4089], ["C", 0.8333, 0.1667, 0.4089], ["Si", 1.0, 0.5, 0.3686], ["Si", 0.1667, 0.8333, 0.3686], ["Si", 0.0, 0.0, 0.3686], ["Si", 0.1667, 0.3333, 0.3686], ["Si", 0.3333, 0.6667, 0.3686], ["Si", 0.3333, 0.1667, 0.3686], ["Si", 0.5, 0.5, 0.3686], ["Si", 0.6667, 0.8333, 0.3686], ["Si", 0.5, 1.0, 0.3686], ["Si", 0.6667, 0.3333, 0.3686], ["Si", 0.8333, 0.6667, 0.3686], ["Si", 0.8333, 0.1667, 0.3686], ["C", 0.1667, 0.6667, 0.3552], ["C", 0.3333, 0.0, 0.3552], ["C", 0.1667, 0.1667, 0.3552], ["C", 0.3333, 0.5, 0.3552], ["C", 0.5, 0.8333, 0.3552], ["C", 0.5, 0.3333, 0.3552], ["C", 0.6667, 0.6667, 0.3552], ["C", 0.8333, 0.0, 0.3552], ["C", 0.6667, 0.1667, 0.3552], ["C", 0.8333, 0.5, 0.3552], ["C", 0.0, 0.8333, 0.3552], ["C", 0.0, 0.3333, 0.3552], ["H", 0.1667, 0.6667, 0.3324], ["H", 0.3333, 0.0, 0.3324], ["H", 0.1667, 0.1667, 0.3324], ["H", 0.3333, 0.5, 0.3324], ["H", 0.5, 0.8333, 0.3324], ["H", 0.5, 0.3333, 0.3324], ["H", 0.6667, 0.6667, 0.3324], ["H", 0.8333, 0.0, 0.3324], ["H", 0.6667, 0.1667, 0.3324], ["H", 0.8333, 0.5, 0.3324], ["H", 0.0, 0.8333, 0.3324], ["H", 0.0, 0.3333, 0.3324], ["Si", 0.0061, 0.5047, 0.9986], ["Si", 0.1656, 0.8302, 0.0029], ["Si", 0.0028, 0.9982, 0.0004], ["Si", 0.1737, 0.3362, 0.9966], ["Si", 0.3324, 0.6677, 0.0008], ["Si", 0.3365, 0.1661, 0.0013], ["Si", 0.5014, 0.4982, 0.0019], ["Si", 0.6644, 0.826, 0.0015], ["Si", 0.5051, 0.0001, 0.999], ["Si", 0.6662, 0.3339, 0.0002], ["Si", 0.8361, 0.6675, 0.0012], ["Si", 0.8293, 0.162, 0.9971], ["C", 0.1676, 0.6663, 0.015], ["C", 0.3356, 0.9978, 0.0126], ["C", 0.1683, 0.1677, 0.0122], ["C", 0.3349, 0.5013, 0.0129], ["C", 0.5007, 0.8332, 0.0135], ["C", 0.5012, 0.3324, 0.0151], ["C", 0.6686, 0.6632, 0.0145], ["C", 0.8339, 0.9984, 0.0119], ["C", 0.6686, 0.1679, 0.0127], ["C", 0.8359, 0.4993, 0.0122], ["C", 0.0014, 0.8336, 0.0152], ["C", 0.0012, 0.3316, 0.0096], ["Si", 0.1666, 0.6663, 0.0543], ["Si", 0.3342, 0.9995, 0.0535], ["Si", 0.1668, 0.1674, 0.0531], ["Si", 0.3331, 0.4999, 0.0533], ["Si", 0.4998, 0.8334, 0.0536], ["Si", 0.5003, 0.3332, 0.0543], ["Si", 0.667, 0.6657, 0.0542], ["Si", 0.8335, 0.0001, 0.053], ["Si", 0.6672, 0.167, 0.0531], ["Si", 0.8338, 0.4995, 0.0532], ["Si", 1.0, 0.8333, 0.0545], ["Si", 0.0, 0.3326, 0.052], ["C", 0.1667, 0.5, 0.0668], ["C", 0.3333, 0.8333, 0.0668], ["C", 0.1667, 1.0, 0.0668], ["C", 0.3333, 0.3333, 0.0668], ["C", 0.5, 0.6667, 0.0668], ["C", 0.5, 0.1667, 0.0668], ["C", 0.6667, 0.5, 0.0668], ["C", 0.8333, 0.8333, 0.0668], ["C", 0.6667, 1.0, 0.0668], ["C", 0.8333, 0.3333, 0.0668], ["C", 0.0, 0.6667, 0.0668], ["C", 0.0, 0.1667, 0.0668], ["Si", 0.1667, 0.5, 0.1071], ["Si", 0.3333, 0.8333, 0.1071], ["Si", 0.1667, 1.0, 0.1071], ["Si", 0.3333, 0.3333, 0.1071], ["Si", 0.5, 0.6667, 0.1071], ["Si", 0.5, 0.1667, 0.1071], ["Si", 0.6667, 0.5, 0.1071], ["Si", 0.8333, 0.8333, 0.1071], ["Si", 0.6667, 1.0, 0.1071], ["Si", 0.8333, 0.3333, 0.1071], ["Si", 0.0, 0.6667, 0.1071], ["Si", 0.0, 0.1667, 0.1071], ["C", 0.1667, 0.6667, 0.1205], ["C", 0.3333, 0.0, 0.1205], ["C", 0.1667, 0.1667, 0.1205], ["C", 0.3333, 0.5, 0.1205], ["C", 0.5, 0.8333, 0.1205], ["C", 0.5, 0.3333, 0.1205], ["C", 0.6667, 0.6667, 0.1205], ["C", 0.8333, 0.0, 0.1205], ["C", 0.6667, 0.1667, 0.1205], ["C", 0.8333, 0.5, 0.1205], ["C", 0.0, 0.8333, 0.1205], ["C", 0.0, 0.3333, 0.1205], ["Si", 0.1667, 0.6667, 0.1606], ["Si", 0.3333, 0.0, 0.1606], ["Si", 0.1667, 0.1667, 0.1606], ["Si", 0.3333, 0.5, 0.1606], ["Si", 0.5, 0.8333, 0.1606], ["Si", 0.5, 0.3333, 0.1606], ["Si", 0.6667, 0.6667, 0.1606], ["Si", 0.8333, 0.0, 0.1606], ["Si", 0.6667, 0.1667, 0.1606], ["Si", 0.8333, 0.5, 0.1606], ["Si", 0.0, 0.8333, 0.1606], ["Si", 0.0, 0.3333, 0.1606], ["C", 1.0, 0.5, 0.1739], ["C", 0.1667, 0.8333, 0.1739], ["C", 0.0, 0.0, 0.1739], ["C", 0.1667, 0.3333, 0.1739], ["C", 0.3333, 0.6667, 0.1739], ["C", 0.3333, 0.1667, 0.1739], ["C", 0.5, 0.5, 0.1739], ["C", 0.6667, 0.8333, 0.1739], ["C", 0.5, 1.0, 0.1739], ["C", 0.6667, 0.3333, 0.1739], ["C", 0.8333, 0.6667, 0.1739], ["C", 0.8333, 0.1667, 0.1739], ["Si", 1.0, 0.5, 0.2142], ["Si", 0.1667, 0.8333, 0.2142], ["Si", 0.0, 0.0, 0.2142], ["Si", 0.1667, 0.3333, 0.2142], ["Si", 0.3333, 0.6667, 0.2142], ["Si", 0.3333, 0.1667, 0.2142], ["Si", 0.5, 0.5, 0.2142], ["Si", 0.6667, 0.8333, 0.2142], ["Si", 0.5, 1.0, 0.2142], ["Si", 0.6667, 0.3333, 0.2142], ["Si", 0.8333, 0.6667, 0.2142], ["Si", 0.8333, 0.1667, 0.2142], ["C", 0.1667, 0.6667, 0.2276], ["C", 0.3333, 0.0, 0.2276], ["C", 0.1667, 0.1667, 0.2276], ["C", 0.3333, 0.5, 0.2276], ["C", 0.5, 0.8333, 0.2276], ["C", 0.5, 0.3333, 0.2276], ["C", 0.6667, 0.6667, 0.2276], ["C", 0.8333, 0.0, 0.2276], ["C", 0.6667, 0.1667, 0.2276], ["C", 0.8333, 0.5, 0.2276], ["C", 0.0, 0.8333, 0.2276], ["C", 0.0, 0.3333, 0.2276], ["H", 0.1667, 0.6667, 0.2503], ["H", 0.3333, 0.0, 0.2503], ["H", 0.1667, 0.1667, 0.2503], ["H", 0.3333, 0.5, 0.2503], ["H", 0.5, 0.8333, 0.2503], ["H", 0.5, 0.3333, 0.2503], ["H", 0.6667, 0.6667, 0.2503], ["H", 0.8333, 0.0, 0.2503], ["H", 0.6667, 0.1667, 0.2503], ["H", 0.8333, 0.5, 0.2503], ["H", 0.0, 0.8333, 0.2503], ["H", 0.0, 0.3333, 0.2503], ["Ti", 0.6077, 0.2554, 0.7626], ["O", 0.789, 0.353, 0.741], ["O", 0.4414, 0.3381, 0.9222], ["O", 0.2981, 0.6595, 0.6181], ["Si", 0.1157, 0.4656, 0.6917], ["Ti", 0.1567, 0.778, 0.703], ["O", 0.0434, 0.007, 0.8795], ["O", 0.523, 0.0046, 0.9644], ["Ti", 0.9101, 0.3557, 0.767], ["O", 0.1728, 0.3304, 0.6161], ["O", 0.2981, 0.8263, 0.9277], ["O", 0.0948, 0.2467, 0.8415], ["O", 0.966, 0.302, 0.6981], ["O", 0.9092, 0.8745, 0.6676], ["Si", 0.0274, 0.8511, 0.8859], ["O", 0.5458, 0.2094, 0.7221], ["O", 0.1374, 0.5168, 0.6593], ["O", 0.4285, 0.0053, 0.8346], ["O", 0.9771, 0.9897, 0.6161], ["Si", 0.6562, 0.0605, 0.9412], ["O", 0.7208, 0.683, 0.9167], ["O", 0.0359, 0.5402, 0.9646], ["O", 0.0062, 0.8058, 0.7121], ["O", 0.5604, 0.3773, 0.7813], ["O", 0.3468, 0.1841, 0.7554], ["O", 0.2851, 0.2879, 0.8019], ["O", 0.7438, 0.1019, 0.7168], ["Si", 0.7001, 0.0845, 0.6383], ["O", 0.0955, 0.1505, 0.6579], ["Si", 0.7355, 0.594, 0.8889], ["Ti", 0.4817, 0.6337, 0.8608], ["O", 0.9006, 0.2264, 0.8855], ["O", 0.3066, 0.6883, 0.7715], ["O", 0.6444, 0.791, 0.9679], ["Ti", 0.3164, 0.8221, 0.8406], ["O", 0.2982, 0.9617, 0.7177], ["O", 0.8273, 0.1921, 0.6162], ["Si", 0.2361, 0.7424, 0.8981], ["O", 0.6854, 0.9999, 0.8167], ["O", 0.4251, 0.5985, 0.9163], ["O", 0.692, 0.5484, 0.6613], ["O", 0.1877, 0.314, 0.8999], ["O", 0.8573, 0.6906, 0.9665], ["O", 0.2361, 0.4247, 0.7029], ["Si", 0.9144, 0.16, 0.7204], ["Si", 0.5793, 0.6705, 0.7011], ["O", 0.0233, 0.829, 0.9203], ["O", 0.172, 0.7573, 0.6665], ["Si", 0.3509, 0.3765, 0.6929], ["O", 0.1673, 0.7109, 0.817], ["O", 0.3455, 0.7322, 0.8753], ["O", 0.582, 0.5478, 0.8733], ["O", 0.6756, 0.3458, 0.6178], ["O", 0.6778, 0.2265, 0.8534], ["O", 0.3472, 0.4821, 0.8424], ["Si", 0.1619, 0.6569, 0.6366], ["O", 0.0127, 0.9763, 0.9656], ["Ti", 0.6181, 0.125, 0.8171], ["Ti", 0.6382, 0.6567, 0.638], ["Ti", 0.3111, 0.4059, 0.928], ["O", 0.0219, 0.5479, 0.7737], ["Ti", 0.6018, 0.7416, 0.9314], ["O", 0.3129, 0.6706, 0.9662], ["O", 0.3895, 0.4675, 0.7606], ["O", 0.3539, 0.3695, 0.6589], ["O", 0.6528, 0.1692, 0.9177], ["O", 0.8258, 0.4173, 0.6765], ["O", 0.7612, 0.4583, 0.8943], ["O", 0.6486, 0.7581, 0.8411], ["O", 0.8126, 0.6531, 0.6169], ["Ti", 0.0412, 0.1849, 0.8773], ["Si", 0.2202, 0.3669, 0.8213], ["O", 0.6467, 0.9258, 0.9222], ["Ti", 0.4496, 0.6598, 0.7587], ["Si", 0.9045, 0.8699, 0.7023], ["Si", 0.9413, 0.0132, 0.6481], ["O", 0.4913, 0.7201, 0.7231], ["O", 0.3096, 0.2148, 0.7031], ["Si", 0.602, 0.825, 0.8147], ["O", 0.6742, 0.8167, 0.6158], ["O", 0.6506, 0.1456, 0.6653], ["Si", 0.3662, 0.1314, 0.723], ["O", 0.7972, 0.0247, 0.6543], ["O", 0.5526, 0.0026, 0.6188], ["O", 0.3608, 0.1824, 0.9669], ["O", 0.5006, 0.4776, 0.9668], ["O", 0.9554, 0.0344, 0.7144], ["O", 0.7639, 0.2823, 0.7939], ["O", 0.8812, 0.7192, 0.8727], ["Ti", 0.795, 0.4883, 0.6424], ["O", 0.3057, 0.1773, 0.6188], ["O", 0.1246, 0.5916, 0.915], ["Ti", 0.7296, 0.25, 0.697], ["Si", 0.392, 0.33, 0.7744], ["O", 0.5073, 0.4954, 0.7056], ["Si", 0.2336, 0.2549, 0.6375], ["Ti", 0.7564, 0.2812, 0.887], ["O", 0.1642, 0.8004, 0.6179], ["Si", 0.4968, 0.329, 0.9534], ["O", 0.9723, 0.2365, 0.7517], ["O", 0.8015, 0.1391, 0.9623], ["O", 0.997, 0.5325, 0.619], ["O", 0.5034, 0.518, 0.6157], ["O", 0.4331, 0.7564, 0.8256], ["O", 0.5189, 0.0904, 0.7827], ["Si", 0.0006, 0.8284, 0.9533], ["O", 0.1394, 0.8107, 0.9669], ["O", 0.7432, 0.7567, 0.7131], ["O", 0.1228, 0.5931, 0.7125], ["O", 0.1653, 0.8203, 0.8771], ["Si", 0.167, 0.6057, 0.7919], ["O", 0.1555, 0.4544, 0.8043], ["O", 0.6019, 0.7631, 0.7837], ["Si", 0.1821, 0.6728, 0.9474], ["O", 0.5618, 0.7057, 0.6688], ["O", 0.6451, 0.3376, 0.9651], ["O", 0.2003, 0.3486, 0.9619]]}, "definitions": "The barrier for holes is the channel's valence edge less the insulator's, and that for electrons is the insulator's conduction edge less the channel's. By our own rule, the glass's valence edge passes over one filled level for every 20 anions, which in oxides usually puts it 0.2 to 0.7 eV under the highest, and with nitrogen can put it further. Its conduction edge passes over up to as many empty levels that are spread over fewer than ten atoms.", "run_times": ["r²SCAN and HSE06 on the channel's crystal (8 atoms): 8 s on 16 vCPUs (Intel Xeon).", "melt, quench and vibrations of the glass with PET-MAD, 6 runs (111 atoms): 844 to 1,694 s each on 4 vCPUs (AMD EPYC, Intel Xeon).", "r²SCAN relaxation of the glass in the DFT code, 6 runs (111 atoms): 128 to 650 s each on 16 vCPUs (AMD EPYC).", "levels of the glass in the DFT code, once with HSE06 and twice with dielectric-dependent PBE0, 6 runs (111 atoms): 292 to 588 s each on 16 vCPUs (AMD EPYC, Intel Xeon).", "melt and quench of the insulator on the channel with PET-MAD, 10 runs (285 atoms): 704 to 1,877 s each on 16 vCPUs (AMD EPYC, Intel Xeon).", "r²SCAN relaxation of the stack in the DFT code, 10 runs (381 atoms): 208 to 591 s each on 16 vCPUs (AMD EPYC, Intel Xeon)."]}